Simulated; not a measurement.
{"material": "GaN with Sc on 8.33% of the cation sites, as a (0001) film at -1% biaxial strain", "series": ["GaN with 4 Sc on cation sites, in a cell of 48 formula units, as a film: the strain changes", "GaN with 4 X on cation sites, in a cell of 48 formula units, as a film at -1% strain: the element X changes", "GaN with n Sc on cation sites, in a cell of 48 formula units, as a film at -1% strain: the number n changes"], "method": "Plane-wave PAW DFT in our DFT code, with static nuclei, in a neutral periodic cell of 48 formula units, Ga44Sc4N48. Structures were searched with the learned potential PET-MAD, which also proposed the steps, and relaxed on r²SCAN+rVV10's forces at the k-point (¼, ¼, ¼). Values in r²SCAN, PBEsol and LDA are each relaxed again in that functional, on its own lattice, and HSE06's are single points on the r²SCAN+rVV10 structures. Energies, gaps and charges are taken on four k-points that include Γ, after a search for lower electronic states, which also tries spin in the main method, and in the others if the gap is narrow. A gap is between the last filled and the first empty level there, a defect's included. The smooth cutoff is centred at 570 eV, or 510 eV in HSE06. The film is a bulk cell with no surfaces, whose plane is held at this strain from the same composition's stress-free wurtzite phase (positive is tensile). Its height is free. The cations are in one fixed quasi-random arrangement. Coordinations are Hoppe's effective ones, with their weighted bond lengths. The dopants' and vacancies' sites aren't searched again in the reversed state, so it can differ in energy. Uniform reversal is a climbing elastic band on which the columns of atoms along c are held in step. The atoms are otherwise free. A barrier is its top over the starting state. That top wasn't tested for a second unstable direction, so a lower way may lie beside it. The polarisation is half the charge that a reversal moves along c, by Berry phases. Those phases, and the images' and the reversed state's energies, are at (¼, ¼, ¼). The steepest slope is the field along c at which the band's own path would run downhill throughout. Nothing is relaxed in a field, so it only estimates the intrinsic coercive field. Real films switch by nuclei and moving walls, at lower fields. The free path holds no atoms, and its barrier depends on the cell's size. It was searched with PET-MAD, on which its way between the saddles rests. The other methods have only the saddle that is highest in the main one.", "known_errors": ["The checks against measurements give mean differences, for r²SCAN+rVV10 unless another method is named. Our marks were set beforehand. A value's is in brackets, and changes between compositions or stresses have to be within 50% of their size, with 80% going the right way.", "The polarisation, against the remanent one of AlScN, AlBN, AlYN, AlGdN, GaScN and ZnMgO films: 7% off on 15 values (mark 10%); the changes are 37% off; 6 of 6 go the right way. This met our marks.", "The steepest slope of a uniform reversal's energy against its polarisation, in stress-free cells, against alloy films' coercive fields: 4.0 times as large on 9 values (mark 50%). This missed our marks. In clamped AlScN it's 6 times. Films switch by nuclei and moving walls.", "That slope's relative changes, against those of coercive fields: the changes are 39% off; 12 of 14 go the right way. This met our marks.", "Barriers have no measured values. Other dopants weren't checked, nor the effects of vacancies.", "VASP's r²SCAN+rVV10 differs by 1% on 6 barriers (of 228 meV per formula unit on average).", "In undoped crystals, on 24 barriers (of 409 meV per formula unit on average), the differences from the RPA are 3% for r²SCAN+rVV10, 4% for r²SCAN, 8% for PBEsol, 4% for LDA and 2% for HSE06.", "The free path is searched twice, the second time harder, and the lower sound one is kept. ", "Our DFT code warns that the Berry phases' mesh is coarse, but 2×2×4 k-points changed 7 polarisations by 0.2% at most.", "Another quasi-random arrangement of the dopants changed 12 uniform barriers by 4% on average, and 19 meV per formula unit at most."], "starting_state": {"r²SCAN+rVV10": {"a_A": 3.173, "c_A": 5.22, "c_over_a": 1.645, "mean_u": 0.3754, "least_and_most_buckling_of_a_column_A": [0.59, 0.68], "volume_per_cation_site_A3": 22.76, "by_element": {"Ga": {"coordination": 4.0, "bond_A": 1.939, "bader_charge_e": 1.66}, "Sc": {"coordination": 4.0, "bond_A": 2.053, "bader_charge_e": 1.89}, "N": {"coordination": 4.0, "bond_A": 1.946, "bader_charge_e": -1.68}}, "mean_stress_in_the_plane_GPa": -4.3}, "gap_eV": {"r²SCAN+rVV10": 2.63, "HSE06": 3.51}}, "uniform_reversal": {"by the layered hexagonal structure": {"motion": "Each buckled layer flattens, and buckles the other way.", "barrier_meV_per_formula_unit": {"r²SCAN+rVV10": 570.0, "r²SCAN": 557.5, "PBEsol": 541.6, "LDA": 569.9, "HSE06": 565.8}, "polarisation_uC_per_cm2": {"r²SCAN+rVV10": 134.6, "r²SCAN": 133.9, "PBEsol": 134.3, "LDA": 137.1}, "steepest_slope_as_a_field_there_and_back_MV_per_cm": {"r²SCAN+rVV10": [44.4, 44.6], "r²SCAN": [43.0, 43.2], "PBEsol": [42.1, 42.3], "LDA": [44.7, 44.9]}, "reversed_state's_energy_meV_per_formula_unit": {"r²SCAN+rVV10": 0.0, "r²SCAN": 0.0, "PBEsol": -0.1, "LDA": -0.1}, "r²SCAN+rVV10": {"anions'_mean_travel_against_the_cations_A": 1.3, "effective_charge_of_an_anion_over_that_travel_e": -2.94, "images": {"charge_switched_uC_per_cm2": [0.0, 2.0, 10.7, 30.5, 59.2, 95.5, 134.7, 173.5, 209.4, 238.2, 258.3, 267.2, 269.2], "energy_meV_per_formula_unit": [0.0, 4.1, 28.5, 121.8, 300.2, 491.0, 570.5, 492.1, 304.1, 124.0, 28.8, 4.0, 0.0], "largest_force_left_eV_per_A": 0.03}}, "top": {"r²SCAN+rVV10": {"a_A": 3.173, "c_A": 5.151, "c_over_a": 1.623, "mean_u": 0.5, "least_and_most_buckling_of_a_column_A": [0.0, 0.0], "volume_per_cation_site_A3": 22.46, "by_element": {"Ga": {"coordination": 3.0, "bond_A": 1.826, "bader_charge_e": 1.69}, "Sc": {"coordination": 4.1, "bond_A": 2.032, "bader_charge_e": 1.89}, "N": {"coordination": 3.0, "bond_A": 1.836, "bader_charge_e": -1.71}}, "mean_stress_in_the_plane_GPa": -24.5}, "gap_eV": {"r²SCAN+rVV10": 2.63, "HSE06": 3.46}}}}, "lowest_free_path_found": {"search": "PET-MAD relaxed 10 paths, towards 1 reversed state. The one that was kept, by its r²SCAN+rVV10 top, began as the route by the layered hexagonal structure, taken by single columns. It has 20 high summits in PET-MAD, of which r²SCAN+rVV10 refined 1.", "barrier_meV_per_formula_unit": {"r²SCAN+rVV10": 114.5, "r²SCAN": 108.0, "PBEsol": 106.6, "LDA": 114.0, "HSE06": 105.5}, "r²SCAN+rVV10": {"barrier_eV_per_cell": 5.5, "barrier_over_the_lowest_uniform_one": 0.2, "columns_at_the_top": {"under a fifth of the way": 13, "on their way": 1, "over four fifths of the way": 10}}, "top": {"r²SCAN+rVV10": {"a_A": 3.173, "c_A": 5.32, "c_over_a": 1.677, "mean_u": 0.4834, "least_and_most_buckling_of_a_column_A": [-0.72, 0.72], "volume_per_cation_site_A3": 23.2, "by_element": {"Ga": {"coordination": 3.9, "bond_A": 1.929, "bader_charge_e": 1.67}, "Sc": {"coordination": 4.0, "bond_A": 2.049, "bader_charge_e": 1.89}, "N": {"coordination": 3.9, "bond_A": 1.936, "bader_charge_e": -1.69}}, "mean_stress_in_the_plane_GPa": -6.1}, "gap_eV": {"r²SCAN+rVV10": 2.5, "HSE06": 3.37}}}, "changes": {"from": "GaN with Sc on 8.33% of the cation sites, as a (0001) film at 0% biaxial strain", "the barrier to uniform reversal by the layered hexagonal structure, in meV per formula unit": {"r²SCAN+rVV10": 55.6, "r²SCAN": 49.7, "PBEsol": 53.0, "LDA": 57.7, "HSE06": 50.8, "methods_agree_on_the_sign": "yes"}, "the barrier on the lowest free path found, in meV per formula unit": {"r²SCAN+rVV10": 4.7, "r²SCAN": 4.5, "PBEsol": 3.9, "LDA": 3.8, "HSE06": 4.6, "methods_agree_on_the_sign": "yes"}, "the polarisation that reverses by the layered hexagonal structure, in μC/cm²": {"r²SCAN+rVV10": 4.2, "r²SCAN": 4.1, "PBEsol": 4.2, "LDA": 4.3, "methods_agree_on_the_sign": "yes"}}, "r²SCAN+rVV10_structure_at_the_top_by_the_layered_hexagonal_structure": {"cell_A": [[9.52, 0.0, 0.0], [0.0, 10.993, 0.0], [0.0, 0.0, 10.302]], "fractional_positions": {"Ga": "0.0034 0.0001 0.9696; 0.1696 0.2514 0.9711; 0.0025 0.1671 0.2106; 0.1654 0.4181 0.2321; 0.9924 0.0008 0.4682; 0.1592 0.2494 0.4686; 0.9995 0.1688 0.7294; 0.1636 0.4166 0.7063; 0.0038 0.4990 0.9704; 0.1699 0.7500 0.9634; 0.0043 0.6659 0.2073; 0.1655 0.9148 0.2261; 0.9912 0.5000 0.4682; 0.1580 0.7492 0.4738; 0.9984 0.6659 0.7305; 0.1632 0.9167 0.7121; 0.3332 0.9994 0.9686; 0.4973 0.2479 0.9509; 0.3314 0.1681 0.2308; 0.4972 0.4098 0.2226; 0.5068 0.2494 0.4884; 0.3292 0.1622 0.7093; 0.3330 0.5003 0.9648; 0.4976 0.7511 0.9807; 0.3302 0.6671 0.2322; 0.4978 0.9226 0.2273; 0.5064 0.7512 0.4561; 0.3325 0.6720 0.7048; 0.5016 0.9152 0.7095; 0.6645 0.9986 0.9697; 0.8334 0.2489 0.9720; 0.6645 0.1676 0.2080; 0.8344 0.4120 0.2027; 0.6732 0.0012 0.4669; 0.8327 0.2493 0.4655; 0.6713 0.1611 0.7283; 0.8367 0.4166 0.7346; 0.6651 0.5009 0.9664; 0.8341 0.7508 0.9824; 0.8359 0.9220 0.2077; 0.6726 0.4994 0.4724; 0.8354 0.7501 0.4509; 0.6712 0.6736 0.7203; 0.8362 0.9164 0.7274", "Sc": "0.3321 0.0001 0.4701; 0.5025 0.4185 0.7200; 0.3331 0.5008 0.4714; 0.6663 0.6633 0.2152", "N": "0.0038 0.0025 0.2069; 0.1665 0.2515 0.2178; 0.9965 0.1644 0.4767; 0.1516 0.4136 0.4587; 0.0001 0.0020 0.7309; 0.1673 0.2514 0.7219; 0.0016 0.1682 0.9632; 0.1706 0.4170 0.9800; 0.9987 0.5002 0.2074; 0.1672 0.7495 0.2112; 0.9964 0.6633 0.4758; 0.1511 0.9128 0.4666; 0.0017 0.4992 0.7312; 0.1651 0.7513 0.7260; 0.9999 0.6673 0.9620; 0.1695 0.9162 0.9715; 0.3299 0.0020 0.2441; 0.4968 0.2469 0.2140; 0.3332 0.1810 0.4731; 0.5137 0.4142 0.4983; 0.3316 0.9957 0.6947; 0.5005 0.2363 0.7251; 0.3323 0.1638 0.9669; 0.4973 0.4165 0.9438; 0.3366 0.4993 0.2448; 0.4896 0.7578 0.2190; 0.3326 0.6817 0.4668; 0.5139 0.9143 0.4754; 0.3226 0.5065 0.6918; 0.5020 0.7485 0.7177; 0.3346 0.6643 0.9705; 0.4972 0.9164 0.9613; 0.6654 0.0004 0.2069; 0.8348 0.2460 0.2170; 0.6681 0.1651 0.4640; 0.8320 0.4138 0.4654; 0.6690 0.9961 0.7297; 0.8319 0.2510 0.7205; 0.6657 0.1670 0.9723; 0.8342 0.4161 0.9718; 0.6631 0.4846 0.2016; 0.8451 0.7560 0.2198; 0.6692 0.6627 0.4437; 0.8326 0.9150 0.4599; 0.6801 0.5105 0.7370; 0.8362 0.7529 0.7134; 0.6662 0.6684 0.9917; 0.8343 0.9174 0.9752"}}, "run_times": ["one route's r²SCAN+rVV10 relaxations and elastic bands in our DFT code, with starts and steps from PET-MAD (96 atoms): 1,894 s on 8 vCPUs (Intel Xeon).", "a search for paths with PET-MAD, and its r²SCAN+rVV10 saddles in our DFT code, 2 runs (96 atoms): 1,738 to 4,458 s each on 16 vCPUs (AMD EPYC, Intel Xeon).", "r²SCAN+rVV10 single points in our DFT code, with a search for lower electronic states and Bader charges (96 atoms): 1,326 s on 8 vCPUs (Intel Xeon).", "the phases, bands and saddle relaxed again in r²SCAN, in our DFT code, with steps from PET-MAD (96 atoms): 1,170 s on 8 vCPUs (Intel Xeon).", "r²SCAN single points in our DFT code, with a search for lower electronic states (96 atoms): 569 s on 8 vCPUs (Intel Xeon).", "the phases, bands and saddle relaxed again in PBEsol, in our DFT code, with steps from PET-MAD (96 atoms): 803 s on 8 vCPUs (Intel Xeon).", "PBEsol single points in our DFT code, with a search for lower electronic states (96 atoms): 103 s on 8 vCPUs (Intel Xeon).", "the phases, bands and saddle relaxed again in LDA, in our DFT code, with steps from PET-MAD (96 atoms): 934 s on 8 vCPUs (Intel Xeon).", "LDA single points in our DFT code, with a search for lower electronic states (96 atoms): 130 s on 8 vCPUs (Intel Xeon).", "HSE06 single points in our DFT code, with a search for lower electronic states (96 atoms): 2,266 s on 16 vCPUs (Intel Xeon).", "r²SCAN+rVV10 single points in our DFT code, with a search for lower electronic states and Berry phases (96 atoms): 446 s on 16 vCPUs (AMD EPYC).", "r²SCAN single points in our DFT code, with a search for lower electronic states and Berry phases (96 atoms): 861 s on 8 vCPUs (Intel Xeon).", "PBEsol single points in our DFT code, with a search for lower electronic states and Berry phases (96 atoms): 137 s on 8 vCPUs (AMD EPYC).", "LDA single points in our DFT code, with a search for lower electronic states and Berry phases (96 atoms): 125 s on 8 vCPUs (AMD EPYC)."]}